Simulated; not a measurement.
{"defect": "Al in place of Si", "passivant": "H", "place": "5.8 Å into the 4H-SiC from interface 1, the Si face, (0001), of 4H-SiC under nitrided SiO₂", "stack": "nitrided SiO₂ on the polar faces of 4H-SiC", "series": ["H beside Al on the Si site of 4H-SiC in a stack of nitrided SiO₂ on the polar faces of 4H-SiC, by its depth at interface 1, the Si face, (0001), of 4H-SiC under nitrided SiO₂"], "model": "The clean cell has 283 atoms and is 11.1 × 11.1 Å in the plane. It repeats 15 Å of 4H-SiC and 12 Å of amorphous SiO₂, with no vacuum. In the plane the 4H-SiC has r²SCAN's lattice constant (a = 3.078 Å). The film is one small, fully bonded network of about 2.3 g/cm³, which stands in for the glass. It has five N atoms near interface 1, but its band edges and permittivity are taken as the pure oxide's. Interface 1 has six Si–O and five Si–N bonds to the film, with one C adatom on three Si. Interface 2 has three C–Si and three C–O bonds to the film, with eight threefold N atoms in place of C. The cell is one of 48 networks that were annealed by switching bonds under a model of springs, with three H atoms on chosen sorts of site. The learned potential PET-MAD relaxed the lowest, and r²SCAN chose among eight for a low energy, a clean gap, a small field in the channel and a usual density. The cell was aged until 47 anneals and pushes with PET-MAD proposed nothing that r²SCAN put 0.01 eV lower. r²SCAN then relaxed its atoms and its period. A real interface has many local structures, and this is only one.", "method": "Plane-wave PAW DFT in our DFT code, with waves that fade out about a cutoff of 510 eV and end at 561, the one k-point (¼, ¼, ¼) and 0.01 eV of Gaussian smearing. The meta-GGA r²SCAN and the screened hybrid HSE06 each relaxed all the atoms, at a fixed lattice. The learned potential PET-MAD, which knows no charge, relaxed 50 starts of the bare defect and 74 with the passivant, and proposed their forms. Rough neutral single points, and then the relaxed states' orbitals, suggested which charges could be stable with the Fermi level between about -0.3 and 3.4 eV on HSE06's scale below. No charge past ±4 was tried, nor past ±2 in a cell that differs from the clean one only by an O atom or an added H. r²SCAN relaxed the likeliest forms, and any that were built by rule, with the charge +1, 0 or −1 when bare and +2, +1, 0, −1 or −2 with the passivant. In each charge that the bare defect or the passivated one held, it also relaxed any new form among the lowest two that another learned potential found from those forms and 32 or more distortions. For the bare and the passivated defect that search had two rounds, whose starts and forms are counted together, repeats included. The second had more and other distortions, and handed up to twice as many forms to r²SCAN. HSE06 relaxed the lowest of them, and further starts. Each charge's lowest state was then solved again with a free spin and a search for lower electronic states. A charge counts only if it stays at the defect, and its periodic images are removed by this study's own solution of Komsa and Pasquarello's model for layered dielectrics. The single points are only of the charges that HSE06 holds. So small a cell can't show a shallow level. A layer's band edges are calculated apart, in the same functional on a k-mesh, and lined up by the potential at its inner atoms. They are the bulk material's, and lack a thin layer's confinement, though a monolayer's are those of the lone sheet. A crystal's have r²SCAN's shift from spin–orbit coupling, which nothing else has, and a glass's lie in the tails of its bands. No energy has vibrations or temperature.", "known_errors": "Against 10 measured activation energies of H₂'s reaction with dangling bonds and of the H's loss, with zero-point terms, HSE06 was 0.35 eV off on average (16% of their size). That missed our marks, but beat predicting no change between like cases. The others' mean misses were: HISS 0.36 eV (17%), r²SCAN 0.39 eV (18%). At the Si and Ge of a channel, its barriers counted from H₂ in the gas were on average 0.33 eV too low (21%), and its energies to free an H atom 0.48 eV too high (18%). Some of the measured barriers count from H₂ dissolved in the oxide, which could move that first error by 0.1 eV (6%) either way. Those are all in Si, SiGe, SiC or SiO₂, and no other material's, passivant's or step's energy was checked. r²SCAN's anharmonic X–H stretches were on average 2.6% from 12 measured ones, some of them on free surfaces. That failed our check, as it did no better between like cases than predicting no change. Against 10 measured levels of dangling bonds at Si and SiC under SiO₂, HSE06 was 0.58 eV off on average (28% of the gap). That failed our check, as it did no better between like cases than predicting no change. On Si its +1/0 levels were on average 0.31 eV too low (28%), and its 0/−1 levels 0.13 eV too high (12%). On SiC those of a C adatom over a second-layer C, which may not be the measured centre, were 2.01 eV too high (62%). On the hollow site, which was tried afterwards, its +1/0 level was 0.43 eV too low (13%), and its 0/−1 level 0.92 eV too high (28%). Against 46 measured levels of main-group defects in bulk crystals, placed in the middle of such stacks' channels, HSE06 gave a value for 43, and was 0.13 eV off on average (7% of the gap). That missed our marks, but beat predicting no change between like cases. Against 24 measured levels of transition metals placed likewise, HSE06 was 0.18 eV off on average (13% of the gap). That passed our check. Against 9 measured levels in insulators, which are less surely assigned, HSE06 gave a value for 7, and was 0.54 eV off on average (8% of the insulator's calculated gap), mostly too low. That missed our marks, but beat predicting no change between like cases. Against 36 measured valence offsets at insulators, HSE06 was 0.73 eV off on average (36% of their size), mostly too low. That missed our marks, but beat predicting no change between like cases. HSE06's isotropic hyperfine couplings were a median of 22% from 9 measured ones. That missed our marks, but beat predicting no change between like cases. A 4×4 k-mesh moved r²SCAN's formation energies of seven defects by up to 0.03 eV (about 1%) in a stack on Si that is 12 Å wide, and a Si vacancy's by 0.18 eV (about 5%) in one of 11 Å. The search for forms had one round unless the method says two, and it can miss a lower one, above all in a glass. After one round, a harder search put some charge over 0.1 eV lower in r²SCAN in 18 of 70 random defects, by 0.55 eV on average (19% of those formation energies) and up to 1.3. After two, a third round did so in 8 of 50 others, by 0.47 eV on average (23% of those formation energies) and up to 1.0. A state with fewer than two unpaired electrons had our DFT code's light search for lower electronic states, and its standard one lowered none of 180 such states. In 139 defects, VASP's r²SCAN levels on the same structures differed by 0.02 eV on average (0.8% of the first layer's HSE06 gap). In 73 cases drawn at random, a wider search from another seed found a passivated form over 0.1 eV lower in r²SCAN for 21, by up to 3.44 eV (74% of its binding energy). In 69 cases, VASP's r²SCAN binding energy on the same structures differed by 0.03 eV on average (0.5%).", "notes": ["The lone interstitial: In HSE06's charge +1 it brings the new bonds Si106–H284 and C121–H284. In HSE06's charge −1 it brings the new bonds Si76–H284, Si81–H284, Si87–H284 and Si116–H284.", "With the passivant: At a level outside the gap of 4H-SiC, one of the two charges would in time give its carrier to those bands. It stays at the defect here, since this thin cell's gap is wider or its own atoms hold it.", "The interstitial H that some binding energies count from isn't at the named place in every charge. In HSE06 its charge −1 lies 7.1 Å into the 4H-SiC."], "conventions": "Edges, levels and orbitals count from each functional's own valence edge of 4H-SiC, where that layer comes nearest to the bare defect, though a lone interstitial inside that layer counts from the edge at its own place. A built-in field makes that edge vary with depth, which moves any energy that changes the charge. A binding energy is what it takes to remove the passivant, and a reaction energy is negative where passivation gives energy off. An energy at an edge or at mid-gap has the Fermi level there in 4H-SiC, and each defect in its lowest held charge. Atoms keep their numbers in the clean stack, added ones follow those, and z runs across the layers. Each near atom is at its periodic image nearest the defect, so a bond may cross the cell's edge. An IAO charge is an atom's charge in our DFT code's intrinsic atomic orbitals.", "band_edges_eV": {"HSE06": {"4H-SiC": {"valence": 0.0, "conduction": 3.13}, "amorphous SiO₂": {"valence": -2.49, "conduction": 4.98}}, "HISS": {"4H-SiC": {"valence": 0.0, "conduction": 3.67}, "amorphous SiO₂": {"valence": -2.87, "conduction": 5.67}}, "TASK": {"4H-SiC": {"valence": 0.0, "conduction": 2.96}, "amorphous SiO₂": {"valence": -2.31, "conduction": 6.19}}, "r²SCAN": {"4H-SiC": {"valence": 0.0, "conduction": 2.6}, "amorphous SiO₂": {"valence": -2.06, "conduction": 4.3}}, "G₀W₀ from HSE06, in the bulk crystal, on HSE06's scale, with no like correction to the defect's levels": {"known_error": "G₀W₀'s edges aren't shown to be better than the hybrids'. It has no vertex terms or vibrations, its gap of Si is 1.41 eV, or 26% over the 1.12 measured at room temperature, and a start from r²SCAN made seven crystals' gaps 6 to 15% narrower.", "4H-SiC": {"valence": -0.68, "conduction": 3.01}}}, "binding_energy_eV": {"against a free H atom": {"with both in charge 0": {"HSE06": 2.2, "HISS": 2.3, "r²SCAN": 2.11}, "with both in charge −1": {"HSE06": -0.68, "HISS": -0.85, "r²SCAN": -0.56}, "at the valence edge": {"HSE06": 2.3, "HISS": 2.59, "r²SCAN": 2.11}, "at mid-gap": {"HSE06": 1.25, "HISS": 1.31, "r²SCAN": 1.13}, "at the conduction edge": {"HSE06": 0.62, "HISS": 0.67, "r²SCAN": 0.59}}, "against interstitial H, as found at one place 4.9 Å into the 4H-SiC": {"at the valence edge, where HSE06 gives that the charge +1": {"HSE06": 0.65, "r²SCAN": 0.79}, "at mid-gap, where HSE06 gives that the charge +1": {"HSE06": 1.16, "r²SCAN": 1.11}, "at the conduction edge, where HSE06 gives that the charge −1": {"HSE06": -0.6, "r²SCAN": -0.57}}}, "reaction_energy_at_mid-gap_eV": {"exchanging atoms with H₂ molecules": {"HSE06": 1.02, "HISS": 0.95, "r²SCAN": 1.2}}, "effect on the gap of 4H-SiC": {"bare, it has a deep level in the gap; with the passivant, it has a deep level in the gap": ["HSE06", "HISS", "TASK", "r²SCAN"]}, "lowest_held_charges_as_the_Fermi_level_rises_through_that_gap": {"bare": {"HSE06": ["0", "−1"], "HISS": ["0", "−1"], "TASK": ["0", "−1"], "r²SCAN": ["0", "−1"]}, "passivated": {"HSE06": ["+1", "0", "−2"], "HISS": ["+1", "0", "−2"], "TASK": ["0", "−2"], "r²SCAN": ["0", "−2"]}}, "charge_transition_levels_eV": {"bare": {"0/−1": {"HSE06": 0.61, "HISS": 0.84, "TASK": 0.28, "r²SCAN": 0.33}}, "passivated": {"+1/0": {"HSE06": 0.1, "HISS": 0.29, "TASK": -0.24, "r²SCAN": -0.16}, "0/−1, which are never the lowest together in HSE06": {"HSE06": 3.49, "HISS": 3.99, "TASK": 3.26, "r²SCAN": 3.0}, "0/−2": {"HSE06": 2.66, "HISS": 3.08, "TASK": 2.33, "r²SCAN": 2.23}, "−1/−2, which are never the lowest together in HSE06": {"HSE06": 1.84, "HISS": 2.16, "TASK": 1.4, "r²SCAN": 1.45}}}, "agreement_of_the_functionals": {"spread_of_the_binding_energy_at_mid-gap": "0.18 eV, or 14% of HSE06's binding energy", "all_give_the_reaction_with_the_elements_one_sign": true}, "bare_at_mid-gap_in_HSE06": [{"charge": "−1", "net_spin_moment_mu_B": 0, "atoms": [{"atom": "Al284", "bonds_angstrom": {"C122": 1.948, "C91": 1.96, "C94": 1.962, "C92": 1.995}, "bond_angles_degrees": [107.9, 108.2, 108.5, 109.8, 110.2, 112.1], "iao_charge": 0.77}], "new_bonds_angstrom": {"C91–Al284": 1.96, "C92–Al284": 1.99, "C94–Al284": 1.96, "C122–Al284": 1.95}, "largest_move_of_a_host_atom_angstrom": {"within 5 Å": 0.09, "beyond": 0.03}, "included_correction_for_periodic_images_eV": 0.07}], "passivated_in_HSE06": [{"charge": "+1", "net_spin_moment_mu_B": 1, "atoms": [{"atom": "Al284", "bonds_angstrom": {"H285": 1.708, "C91": 1.893, "C122": 1.938, "C94": 1.946}, "bond_angles_degrees": [71.6, 112.7, 114.7, 115.8, 116.1, 117.7], "iao_charge": 0.86}, {"atom": "H285", "bonds_angstrom": {"C92": 1.105, "Al284": 1.708}, "bond_angles_degrees": [108.8], "iao_charge": 0.2}, {"atom": "C152", "bonds_angstrom": {"Si137": 1.772, "Si168": 1.842, "Si166": 1.849, "Si178": 1.944}, "bond_angles_degrees": [92.5, 93.4, 95.2, 114.4, 126.1, 126.3], "iao_charge": -0.96, "iao_charge_in_the_clean_stack": -1.12}], "new_bonds_angstrom": {"C91–Al284": 1.89, "C92–H285": 1.1, "C94–Al284": 1.95, "C122–Al284": 1.94, "Al284–H285": 1.71}, "largest_move_of_a_host_atom_angstrom": {"within 5 Å": 0.21, "beyond": 0.15}, "hirshfeld_spins": {"C152": 0.27, "C122": 0.2, "C181": 0.09, "Si178": 0.09}, "hyperfine_couplings_MHz": [{"atom": "C181", "isotope": "C-13", "isotropic": 94.5, "principal_values": [85.6, 86.4, 111.5]}, {"atom": "C152", "isotope": "C-13", "isotropic": 28.8, "principal_values": [-9.7, -9.3, 105.5]}, {"atom": "C122", "isotope": "C-13", "isotropic": 49.9, "principal_values": [24.5, 25.1, 100.1]}, {"atom": "Si137", "isotope": "Si-29", "isotropic": 26.3, "principal_values": [-6.4, 41.4, 43.8]}], "localised_orbitals": [{"eV": 0.67, "spin": "down", "filling": 0.0, "share_on_the_near_atoms": 0.37, "largest_shares": {"C152": 0.26, "C122": 0.19, "Si178": 0.09, "C181": 0.07}}], "included_correction_for_periodic_images_eV": 0.04}, {"charge": "0", "net_spin_moment_mu_B": 0, "atoms": [{"atom": "Al284", "bonds_angstrom": {"H285": 1.706, "C122": 1.881, "C91": 1.888, "C94": 1.94}, "bond_angles_degrees": [72.8, 110.0, 113.3, 115.9, 118.1, 118.3], "iao_charge": 0.85}, {"atom": "H285", "bonds_angstrom": {"C92": 1.1, "Al284": 1.706}, "bond_angles_degrees": [115.6], "iao_charge": 0.18}], "new_bonds_angstrom": {"C91–Al284": 1.89, "C92–H285": 1.1, "C94–Al284": 1.94, "C122–Al284": 1.88, "Al284–H285": 1.71}, "largest_move_of_a_host_atom_angstrom": {"within 5 Å": 0.19, "beyond": 0.04}, "included_correction_for_periodic_images_eV": 0.0, "near_atoms_angstrom": {"Al284": [0.23, -0.72, 0.4], "H285": [-0.23, 0.72, -0.4], "C92": [-1.31, 0.93, -0.41], "C94": [1.84, 0.06, -0.34], "C122": [0.08, -0.5, 2.26], "C91": [-0.42, -2.32, -0.37], "Si77": [-1.28, 0.82, -2.29], "Si108": [-0.84, 2.64, 0.28], "Si79": [1.76, 0.04, -2.2], "Si112": [2.19, 1.76, 0.34], "Si137": [-1.23, 0.77, 2.54], "Si118": [-2.97, 0.27, 0.26], "C63": [0.47, 1.28, -2.82], "C95": [0.9, 3.0, -0.32], "Si110": [3.06, -1.18, 0.32], "Si139": [1.74, 0.04, 2.88], "Si106": [-2.09, -2.68, 0.32], "Si116": [0.88, -3.46, 0.33], "Si136": [-0.38, -2.17, 2.93]}}, {"charge": "−1", "net_spin_moment_mu_B": 1, "atoms": [{"atom": "Al284", "bonds_angstrom": {"H285": 1.898, "C91": 1.959, "C122": 1.965, "C94": 1.979, "C92": 2.009}, "iao_charge": 0.74}, {"atom": "H285", "bonds_angstrom": {"Al284": 1.898}, "iao_charge": 0.01}], "new_bonds_angstrom": {"C91–Al284": 1.96, "C92–Al284": 2.01, "C94–Al284": 1.98, "C122–Al284": 1.96, "Al284–H285": 1.9}, "largest_move_of_a_host_atom_angstrom": {"within 5 Å": 0.11, "beyond": 0.03}, "hirshfeld_spins": {"H285": 0.27, "C94": 0.07, "Si112": 0.07, "Al284": 0.06}, "hyperfine_couplings_MHz": [{"atom": "H285", "isotope": "H-1", "isotropic": 1040.7, "principal_values": [1037.2, 1040.7, 1044.2]}, {"atom": "C94", "isotope": "C-13", "isotropic": 34.0, "principal_values": [26.0, 26.4, 49.5]}, {"atom": "C92", "isotope": "C-13", "isotropic": 23.6, "principal_values": [17.8, 18.2, 34.8]}, {"atom": "Si108", "isotope": "Si-29", "isotropic": -25.8, "principal_values": [-26.0, -25.9, -25.5]}], "localised_orbitals": [{"eV": 0.52, "spin": "up", "filling": 1.0, "share_on_the_near_atoms": 0.7, "largest_shares": {"H285": 0.23, "C91": 0.08, "C92": 0.06, "C122": 0.06}}, {"eV": 2.41, "spin": "down", "filling": 0.0, "share_on_the_near_atoms": 0.74, "largest_shares": {"H285": 0.35, "C94": 0.06}}], "included_correction_for_periodic_images_eV": 0.07}, {"charge": "−2", "net_spin_moment_mu_B": 0, "atoms": [{"atom": "Al284", "bonds_angstrom": {"H285": 1.868, "C122": 1.961, "C94": 1.966, "C92": 2.0, "C91": 2.008}, "iao_charge": 0.76}, {"atom": "H285", "bonds_angstrom": {"Si112": 1.677, "Si108": 1.816, "Al284": 1.868}, "bond_angles_degrees": [108.6, 108.9, 110.5], "iao_charge": -0.3}], "new_bonds_angstrom": {"C91–Al284": 2.01, "C92–Al284": 2.0, "C94–Al284": 1.97, "Si108–H285": 1.82, "Si112–H285": 1.68, "C122–Al284": 1.96, "Al284–H285": 1.87}, "largest_move_of_a_host_atom_angstrom": {"within 5 Å": 0.16, "beyond": 0.05}, "localised_orbitals": [{"eV": 1.42, "spin": "both", "filling": 1.0, "share_on_the_near_atoms": 0.72, "largest_shares": {"H285": 0.28, "C95": 0.07, "C92": 0.06, "C94": 0.06}}], "included_correction_for_periodic_images_eV": 0.3}], "hydrogen's_vibrations_in_r²SCAN": {"charge": "0", "harmonic_modes_of_its_H_with_all_other_atoms_held_per_cm": [623, 1329, 2829], "their_zero_point_energy_eV": {"H": 0.296, "D": 0.21}}, "higher_forms_with_the_passivant": {"charge +1": {"HSE06": [{"eV_higher": 0.04, "net_spin_moment_mu_B": 1, "new_bonds_angstrom": {"C91–Al284": 1.94, "C92–Al284": 2.05, "C92–H285": 1.1, "C94–Al284": 1.94, "C122–Al284": 2.02}}], "r²SCAN": [{"eV_higher": 0.06, "net_spin_moment_mu_B": 1, "new_bonds_angstrom": {"C91–Al284": 1.94, "C92–Al284": 2.05, "C92–H285": 1.1, "C94–Al284": 1.94, "C122–Al284": 2.01}}, {"eV_higher": 0.52, "net_spin_moment_mu_B": 1, "new_bonds_angstrom": {"C63–H285": 1.11, "Si79–H285": 1.82, "C91–Al284": 1.95, "C92–Al284": 1.99, "C94–Al284": 1.97, "C122–Al284": 2.01}}]}, "charge 0": {"HSE06": [{"eV_higher": 0.12, "net_spin_moment_mu_B": 0, "new_bonds_angstrom": {"C91–Al284": 1.94, "C92–Al284": 2.1, "C92–H285": 1.1, "C94–Al284": 1.95, "C122–Al284": 1.93}}], "r²SCAN": [{"eV_higher": 0.07, "net_spin_moment_mu_B": 0, "new_bonds_angstrom": {"C91–Al284": 1.89, "C92–Al284": 1.99, "C94–H285": 1.1, "C122–Al284": 1.89, "Al284–H285": 1.69}}, {"eV_higher": 0.14, "net_spin_moment_mu_B": 0, "new_bonds_angstrom": {"C91–Al284": 1.94, "C92–Al284": 2.09, "C92–H285": 1.1, "C94–Al284": 1.95, "C122–Al284": 1.93}}, {"eV_higher": 0.75, "net_spin_moment_mu_B": 0, "new_bonds_angstrom": {"C63–H285": 1.12, "Si79–H285": 1.82, "C91–Al284": 1.95, "C92–Al284": 2.01, "C94–Al284": 1.98, "C122–Al284": 1.94}}]}}, "charges_tried_and_not_held_with_the_passivant": {"HSE06": {"+2": "the charge or a change of bonds went elsewhere in the stack"}, "r²SCAN": {"+2": "the charge or a change of bonds went elsewhere in the stack"}}, "run_times": ["r²SCAN relaxation in our DFT code, 24 runs (283 to 284 atoms): 42 to 209 s each on 16 vCPUs (AMD EPYC).", "search of the defect's forms with the learned potential PET-MAD, 6 runs (283 to 284 atoms): 324 to 948 s each on 16 vCPUs (AMD EPYC, Intel Xeon).", "r²SCAN single point with a search for lower states in our DFT code, 6 runs (283 to 284 atoms): 86 to 129 s each on 16 vCPUs (AMD EPYC).", "r²SCAN rough single points on the proposed forms in our DFT code, 17 runs (283 to 284 atoms): 18 to 140 s each on 16 vCPUs (AMD EPYC, AMD EPYC 9755, Intel Xeon, Intel Xeon 6975P-C).", "relaxations with a learned potential, and not DFT, 18 runs (283 to 284 atoms): 6 to 19 s each on one shared H100.", "r²SCAN relaxation in our DFT code, 29 runs (283 to 284 atoms): 10 to 28 s each on one H100.", "HSE06 relaxation in our DFT code, 6 runs (283 to 284 atoms): 188 to 584 s each on 16 vCPUs (AMD EPYC).", "HSE06 single point with a search for lower states in our DFT code, 6 runs (283 to 284 atoms): 31 to 48 s each on one H100.", "HSE06 relaxation in our DFT code, 4 runs (283 to 284 atoms): 13 to 28 s each on one H200.", "HSE06 single point with a search for lower states in our DFT code, 4 runs (283 to 284 atoms): 29 to 39 s each on one H200.", "HISS single point with a search for lower states in our DFT code, 3 runs (283 atoms): 48 to 56 s each on one H200.", "TASK single point with a search for lower states in our DFT code, 3 runs (283 atoms): 86 to 142 s each on 16 vCPUs (AMD EPYC).", "r²SCAN single point with a search for lower states in our DFT code, 4 runs (284 atoms): 11 to 19 s each on one H100.", "HSE06 relaxation in our DFT code, 8 runs (284 atoms): 14 to 44 s each on one H100.", "HISS single point with a search for lower states in our DFT code, 4 runs (284 atoms): 48 to 57 s each on one H100.", "TASK single point with a search for lower states in our DFT code, 4 runs (284 atoms): 11 to 14 s each on one H100.", "r²SCAN displacements of hydrogen in our DFT code (284 atoms): 247 s on 16 vCPUs (AMD EPYC 9755)."]}